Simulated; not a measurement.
{"formula": "YInO3", "space_group": "P6_3cm", "property": "vacancy", "of": {"defect": "O vacancy", "site": ["O", "4b", "1/3", "2/3", 0.2422], "charge": 0}, "method": {"name": "r²SCAN supercell, relaxed in a fixed cell", "program": "dft", "known_error": "In 25 pure metals the vacancy's energy was 0.3 eV from the measured one on average and up to 1.1 eV off, and O's in twelve oxides 0.8 eV and up to 1.9; no alloy or metallic compound was checked, and of magnetic compounds only two oxides, whose O vacancies were 0.3 and 0.9 eV too high."}, "notes": ["It is in a supercell of 90 atoms that repeats every 10.9 Å.", "In the compound the chemical potential of O is at most its element's, and wherever it is lower, the vacancy costs less by as much.", "Only the neutral defect was calculated, though in a crystal with a gap a charged one may cost less.", "An element's sites are numbered in the order in which the structure lists them.", "The remaining notes are on the crystal's structure and ground state.", "The gap in r²SCAN is typically 20 to 30% too narrow, by our tests."], "caution": "The crystal's structure or ground state is in some doubt; see the notes after the results.", "structure": {"cell": {"a": 6.288, "c": 12.27}, "sites": [["Y", "2a", 0, 0, 0], ["Y", "4b", "1/3", "2/3", 0.0356], ["In", "6c", 0.3334, 0, 0.2702], ["O", "2a", 0, 0, 0.3022], ["O", "4b", "1/3", "2/3", 0.2422], ["O", "6c", 0.3059, 0, 0.0991], ["O", "6c", 0.3622, 0, 0.4397]], "relaxed_in": "r²SCAN", "starting_structure": "a measured one from the Crystallography Open Database"}, "values": {"formation_energy_with_its_atom_put_in_its_element_eV": 3.91, "the_same_with_no_atom_moved_eV": 4.41, "element_as": "O₂ molecules", "change_of_net_moment_muB": 0.0}, "ground_state": {"method": "r²SCAN", "program": "dft", "energy_above_hull_meV_per_atom": 4, "magnetic_order": "none"}, "notes_on_the_results": {"notes": ["Of the sites that DFT relaxed, the cheapest is O2.", "Relaxing moves the nearest atoms: 3 In by 0.19 Å inwards on average; 1 Y by 0.28 Å outwards.", "The crystal's gap in r²SCAN is 2.64 eV, and the vacancy leaves 2.0 electrons in it, about 1.1 eV above the valence band.", "A learned potential (PET-OMat) gave DFT its first guesses, and found no other low minimum by pushing the atoms around this vacancy. Also relaxed: O1, 0.17 eV higher (its largest move is In's 0.18 Å and its highest filled level lies about 1.1 eV above the valence band); O4, 0.70 eV higher (its largest move is In's 0.28 Å and its highest filled level lies about 1.6 eV above the valence band); O3, 0.95 eV higher (its largest move is In's 0.26 Å and its highest filled level lies about 1.8 eV above the valence band).", "The remaining notes are on the crystal's structure and ground state.", "Learned potentials relaxed some other structures of this formula and put them higher, and DFT didn't calculate them, so one may still be lower."]}, "run_times": {"this_property": ["The learned potential PET-OMat, relaxations of a supercell with a vacancy (89 atoms, 4 defect positions): 75 s on 16 vCPUs (AMD EPYC).", "r²SCAN relaxation in a fixed cell, 3 runs (89 atoms, 2×2×2 k-mesh): from 57 s (4 steps) to 4.5 min (8 steps) on 4 vCPUs, summing to 8.6 min.", "r²SCAN relaxation in a fixed cell (89 atoms, 2×2×2 k-mesh, 4 steps): 4 s on one H100 GPU.", "r²SCAN relaxation in a fixed cell (90 atoms, 2×2×2 k-mesh, 5 steps): 33 s on 16 vCPUs (Intel Xeon).", "r²SCAN single point, 11 runs: from 19 s (30 atoms, 24 k-points) to 2.1 min (89 atoms, 2×2×2 k-mesh, spin-polarised) on 4 vCPUs, summing to 11 min.", "r²SCAN single point (89 atoms, 2×2×2 k-mesh, spin-polarised): 53 s on 16 vCPUs (AMD EPYC).", "r²SCAN single point, 3 runs (89 atoms): from 4 s (2×2×2 k-mesh, spin-polarised) to 4 s (3×3×3 k-mesh) on one H100 GPU, summing to 12 s.", "Together these used 2.1 vCPU-hours and 16 s of an H100.", "Its runs, timed or not, include those on the perfect crystal, but not any shared ones behind its element's energy."]}}